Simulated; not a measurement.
{"formula": "Ru5CuGa6", "space_group": "Immm", "property": "plasma frequency and Fermi velocity", "method": {"name": "r²SCAN", "program": "The DFT code and BoltzTraP2 26.3.1", "known_error": "In our tests on 28 metals, its plasma frequencies missed the measured ones by 13% in the median and were mostly too high, most of all in the magnets Fe and FeSn, at 1.7 and 2.6 times the measured."}, "notes": ["BoltzTraP2 interpolated the bands from 4063 irreducible k-points. The sums over the Fermi surface are at 300 K, without spin–orbit coupling. The plasma frequency is Drude's, unscreened. All electrons are taken to have one mean free path λ, which isn't calculated. Correlations that make electrons heavier are left out."], "structure": {"cell": {"a": 4.205, "b": 6.071, "c": 12.63}, "sites": [["Ru", "2a", 0, 0, 0], ["Ru", "4i", 0, 0, 0.3473], ["Ru", "4j", 0.5, 0, 0.1702], ["Cu", "2d", 0.5, 0, 0.5], ["Ga", "4h", 0, 0.266, 0.5], ["Ga", "8l", 0, 0.2434, 0.17]], "relaxed_in": "r²SCAN", "starting_structure": "a calculated one from the Alexandria database"}, "values": {"plasma_frequency_eV": 3.99, "rms_fermi_velocity_1e5_m_per_s": 4.85, "resistivity_times_mean_free_path_1e-16_ohm_m2": 16.7, "lowest_plasma_frequency_eV": 3.12, "highest_plasma_frequency_eV": 4.91, "resistivity_times_mean_free_path_along_best_axis_1e-16_ohm_m2": 12.2, "resistivity_times_mean_free_path_along_worst_axis_1e-16_ohm_m2": 24.8}, "ground_state": {"method": "r²SCAN", "program": "dft", "energy_above_hull_meV_per_atom": 0, "magnetic_order": "none"}, "notes_on_the_results": {"notes": ["The plasma frequency is 4.91 eV along a, 3.73 along b and 3.12 along c, with a root mean square of 3.99. On their own k-mesh, these sums have 0.35 states per eV and atom at the Fermi level.", "The resistivity times λ is 12.2 × 10⁻¹⁶ Ω m² along a, 17.5 along b and 24.8 along c, with a harmonic mean of 16.7."]}, "run_times": {"this_property": ["r²SCAN single point with band energies, 13 runs (12 atoms, 320 k-points): from 12 s (bands at 93 k-points) to 41 s (bands at 1,016 k-points) on 16 vCPUs (AMD EPYC), summing to 5.7 min.", "BoltzTraP2, band interpolation and Boltzmann transport, 4 runs (12 atoms, 8 bands): from 6 s (93 irreducible k-points) to 18 s (1,455 irreducible k-points) on 4 vCPUs (Intel Xeon), summing to 38 s.", "BoltzTraP2, band interpolation and Boltzmann transport (12 atoms, 8 bands, 4,063 irreducible k-points): 42 s on 32 vCPUs (AMD EPYC).", "Together these used 1.9 vCPU-hours."]}}